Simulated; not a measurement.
{"formula": "Ba7Ge6", "space_group": "Pnma", "property": "orbital make-up of the electronic states", "method": {"name": "r²SCAN, with Löwdin's projections of the states", "program": "our DFT code", "known_error": "In our tests on 61 crystals, our DFT code and VASP agreed within 0.05 eV on a centre and 1 point on a share nine times in ten, but another choice of orbitals often changes a share by 10 to 60% of itself, and typically moves a centre by 0.1 eV, or by 0.3 for an early metal's d and 0.7 for a metal's p."}, "notes": ["Our DFT code projects the states on free atoms' orbitals, made orthogonal by Löwdin's method, and our own script averages over energy, so counts and shares are approximate.", "A shell's centre is the mean energy of the middle 80% of its filled states, over all its element's atoms, and its marks are the means around their 10% and 90% points. Its count includes its share of the bonds, so a formally empty shell has one too.", "Energies are from the Fermi level, and states are counted down to −17 eV. A shell may have gaps between its marks, so its centre is a mean and needn't be a level. Weight in a distant band can pull a mark far out, and the centre too.", "Densities of states are of both spins, and are converged to about 5%, except beside narrow peaks and in dips. Those at the Fermi level are averaged over about 0.1 eV, so beside a steep edge they take in its tail.", "The rest of the states lies in shells that aren't named, such as most elements' outer s, or in no orbital, as between the atoms. Most metals' empty p shells aren't projected on, so their neighbours' counts and shares take in part of that weight.", "The empty d shell of Ba is projected on for the shares, and not for the counts.", "The d shell of Ba is wide enough to take in part of the neighbours' states, so its weight at the Fermi level can be too high.", "These states are calculated without spin–orbit coupling, which would split Ba 5p."], "values": {"filled_shells": {"Ba 5p": {"electrons_per_atom": 6.0, "centre_eV": -13.85, "lower_mark_eV": -14.2, "upper_mark_eV": -13.6}, "Ge 4s": {"electrons_per_atom": 1.6, "centre_eV": -7.54, "lower_mark_eV": -9.5, "upper_mark_eV": -5.2}, "Ge 4p": {"electrons_per_atom": 3.7, "centre_eV": -1.38, "lower_mark_eV": -5.0, "upper_mark_eV": -0.3}}, "states_at_the_fermi_level_per_eV_per_atom": 0.59, "mean_states_per_eV_per_atom_in_ranges_from_the_fermi_level": {"−1.5 to 0 eV": 0.84, "−0.3 to 0 eV": 0.83, "0 to 0.3 eV": 0.38, "0 to 1.5 eV": 0.53}, "shares_at_the_fermi_level_percent": {"Ge 4p": 52, "Ba 5d": 40, "Ge 4s": 1, "the rest": 7}, "states_at_the_fermi_level_per_eV_per_atom_of_its_element": {"Ba 5d": 0.44, "Ge 4s": 0.011, "Ge 4p": 0.66}}, "structure": {"cell": {"a": 8.187, "b": 24.761, "c": 9.043}, "sites": [["Ba", "4c", 0.215, 0.25, 0.0329], ["Ba", "8d", 0.0412, 0.1619, 0.6822], ["Ba", "8d", 0.1142, 0.6411, 0.8134], ["Ba", "8d", 0.1569, 0.5186, 0.1775], ["Ge", "4c", 0.1175, 0.25, 0.388], ["Ge", "4c", 0.3353, 0.25, 0.5828], ["Ge", "8d", 0.0064, 0.55, 0.5339], ["Ge", "8d", 0.216, 0.0951, 0.9759]], "relaxed_in": "r²SCAN", "starting_structure": "a calculated one from the Materials Project"}, "ground_state": {"method": "r²SCAN", "program": "our DFT code", "energy_above_hull_meV_per_atom": 10, "magnetic_order": "none"}, "notes_on_the_results": {"notes": ["Within 1.5 eV of the Fermi level the density of states, per eV and atom and averaged over about 0.1 eV, is highest (1.07) at +1.35 eV. Within 1.5 eV of the Fermi level it is lowest (0.022) at +0.60 eV."]}, "run_times": {"this_property": ["Our DFT code, r²SCAN single point with density of states, 2 runs (52 atoms, 60 k-points, 192-point k-mesh for the density of states): 10 to 11 min each on 16 vCPUs (AMD EPYC).", "Of these, the runs added for the analysis of the shells (methods run: r²SCAN) used 3.0 vCPU-hours.", "Of these, the runs added for the analysis of the Fermi level (methods run: r²SCAN) used 2.8 vCPU-hours.", "A calculation may also rest on runs that weren't added for it."]}}